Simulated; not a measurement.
{"formula": "BiPdScSe3", "space_group": "P2_1/m", "property": "orbital make-up of the electronic states", "method": {"name": "r²SCAN+rVV10, with Löwdin's projections of the states", "program": "our DFT code", "known_error": "In our tests on 61 crystals, our DFT code and VASP agreed within 0.05 eV on a centre and 1 point on a share nine times in ten, but another choice of orbitals often changes a share by 10 to 60% of itself, and typically moves a centre by 0.1 eV, or by 0.3 for an early metal's d and 0.7 for a metal's p."}, "notes": ["Our DFT code projects the states on free atoms' orbitals, made orthogonal by Löwdin's method, and our own script averages over energy, so counts and shares are approximate.", "A shell's centre is the mean energy of the middle 80% of its filled states, over all its element's atoms, and its marks are the means around their 10% and 90% points. Its count includes its share of the bonds, so a formally empty shell has one too.", "Energies are from the valence-band top, and states are counted down to −12 eV, or −17 for Bi 6s, Bi 6p, Sc 3d and Se 4p. A shell may have gaps between its marks, so its centre is a mean and needn't be a level. Weight in a distant band can pull a mark far out, and the centre too.", "The shares of the highest filled and the lowest empty state are means over any states that are degenerate with them. Those within 0.3 eV can differ, since a flatter band nearby can outweigh that state.", "The rest of the states lies in shells that aren't named, such as most elements' outer s, or in no orbital, as between the atoms. Most metals' empty p shells aren't projected on, so their neighbours' counts and shares take in part of that weight.", "The d shell of Sc is wide enough to take in part of the neighbours' states, so its weight in the filled states can be too high.", "These states are calculated without spin–orbit coupling, which would split Bi 6p and Se 4p, and could mix or swap the make-up of the band edges.", "The remaining notes are on the crystal's structure and ground state.", "The ground state's two gaps alone don't show whether spin–orbit coupling has inverted the bands.", "Without spin–orbit coupling, the gap in r²SCAN+rVV10 of a compound of Pb, Bi or Po can be far wider than the real one, as it is in PbTe and Bi₂Te₃."], "values": {"filled_shells": {"Bi 6s": {"electrons_per_atom": 1.9, "centre_eV": -10.85, "lower_mark_eV": -13.6, "upper_mark_eV": -4.3}, "Bi 6p": {"electrons_per_atom": 2.4, "centre_eV": null, "lower_mark_eV": null, "upper_mark_eV": -1.4}, "Pd 4d": {"electrons_per_atom": 9.2, "centre_eV": -3.02, "lower_mark_eV": -4.8, "upper_mark_eV": -1.2}, "Sc 3d": {"electrons_per_atom": 1.7, "centre_eV": null, "lower_mark_eV": null, "upper_mark_eV": -1.2}, "Se 4p": {"electrons_per_atom": 4.6, "centre_eV": -2.85, "lower_mark_eV": -5.0, "upper_mark_eV": -0.9}}, "shares_within_0.3_eV_of_the_valence_band_top_percent": {"Se 4p": 65, "Pd 4d": 27, "Sc 3d": 3, "Bi 6p": 3, "the rest": 2}, "shares_within_0.3_eV_of_the_conduction_band_bottom_percent": {"Se 4p": 41, "Bi 6p": 29, "Sc 3d": 10, "Pd 4d": 7, "the rest": 12}, "shares_of_the_highest_filled_state_percent": {"Se 4p": 62, "Pd 4d": 33, "Bi 6p": 2, "Sc 3d": 1, "the rest": 1}, "shares_of_the_lowest_empty_state_percent": {"Se 4p": 36, "Bi 6p": 32, "Sc 3d": 10, "Pd 4d": 8, "Bi 6s": 1, "the rest": 13}}, "structure": {"cell": {"a": 7.681, "b": 3.87, "c": 9.382, "beta": 101.19}, "sites": [["Bi", "2e", 0.1581, 0.25, 0.3144], ["Pd", "2e", 0.0842, 0.25, 0.6026], ["Sc", "2e", 0.6569, 0.25, 0.1525], ["Se", "2e", 0.0999, 0.25, 0.8751], ["Se", "2e", 0.587, 0.25, 0.8563], ["Se", "2e", 0.6967, 0.25, 0.4516]], "relaxed_in": "r²SCAN+rVV10", "starting_structure": "a calculated one from the Open Quantum Materials Database"}, "ground_state": {"method": "r²SCAN+rVV10", "program": "our DFT code", "energy_above_hull_meV_per_atom": 92, "magnetic_order": "none"}, "notes_on_the_results": {"notes": ["Part of Bi 6p lies far down, among the s bands, which pull its lower mark down to −9.0 eV, and can pull its centre too, which comes out at −4.05 eV, so neither is given as a value.", "Part of Sc 3d lies far down, among the s bands, which pull its lower mark down to −8.8 eV, and can pull its centre too, which comes out at −2.68 eV, so neither is given as a value."]}, "run_times": {"this_property": ["Our DFT code, r²SCAN+rVV10 single point with density of states (12 atoms, 128 k-points, 672-point k-mesh for the density of states): 51 s on 16 vCPUs (Intel Xeon)."]}}